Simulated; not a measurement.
{"material": "C2/m NbAs₂(20-1) on Im-3m Ta(110)", "family": "joints between two conductors", "design": {"substrate": "Ta", "film": "NbAs2", "fit": 1}, "method": "One abrupt interface between two stoichiometric slabs in vacuum, at 0 K, with the film strained to the substrate. Indices are on the axes of each space group's standard setting. Each crystal was relaxed beforehand in r²SCAN+rVV10 in VASP. The learned potential PET-MAD ranked its faces and endings, and with D3 chose the arrangement, and but for magnetic metals and some other magnets set the film's thinning and inner displacements and each slab's far face, which DFT holds as they are. r²SCAN+rVV10 in our DFT code (PAW, 480 eV, dipole correction) relaxed up to 6 Å on each side of the interface, and the same atoms of each slab alone, for up to three pairs of endings. The values are those of the pair with the highest work of separation less the cost of its two cuts, which is the potential's less what the bare slabs gain in DFT.", "check_against_measurements": {"summary": "The works were compared with published values for 30 pairs. The 6 pairs of solid elements, whose values rest on estimated surface energies, were 0.27 J/m² off (root mean square), but the 24 of a metal on a carbide, nitride or boride, mostly measured as liquid drops and then raised by 28% (the median by which the solid metals' calculated surface energies exceed their liquids' measured surface tensions), were 1.3 J/m² too high on average, and their differences hardly beat predicting none (1.15 against 1.26 J/m²). The work functions of 41 faces, nearly all of elements, were 0.31 eV off, and 0.11 eV too low on average. Works between other compounds, and the distance, are unchecked. About a fifth of the library was added after this comparison: most of its magnets, ordered alloys and semimetals, every crystal of over 24 atoms, and those with Pr, Nd or a noble gas.", "properties": {"work of separation": {"bar": "missed, with an error in a change of 1.18 J/m², against a bar of 0.45 and 1.44 for predicting no change", "least_change_taken_as_resolved": "1.45 J/m²"}, "contact potential": {"bar": "missed, with an error in a change of 0.41 eV, against a bar of 0.30 and 0.82 for predicting no change", "least_change_taken_as_resolved": "0.45 eV"}}}, "warnings": ["Nothing tests how far the two crystals would react in time, or whether this interface could be grown. Other faces, endings or oxygen contents can give very different values."], "caution": "Some of these results are doubtful; see the notes after them.", "substrate": {"formula": "Ta", "space_group": "Im-3m", "lattice_lengths_A": [3.294, 3.294, 3.294], "face": "(110)", "cells_in_the_ending": 1, "outer_planes_before_relaxing": "Ta, Ta at 2.3 Å", "bare_work_function_eV": 4.98}, "film": {"formula": "NbAs2", "space_group": "C2/m", "lattice_lengths_A": [9.362, 3.405, 7.82], "face": "(20-1)", "cells_in_the_ending": 1, "outer_planes_before_relaxing": "As₂, Nb at 0.8 Å, Nb at 1.9 Å, As₂ at 2.6 Å", "on_the_relaxed_bare_face": "each element's outermost atom lies at a depth of 0.0 Å for As and 0.9 Å for Nb", "note": "The lattice lengths are the unstrained crystal's, and the bare levels the strained film's.", "bare_work_function_eV": 5.08}, "fit": "1 cell of NbAs₂(20-1) on 3 of Ta(110), with [010] along [001], in 23.0 Å² and 33 atoms; the film is strained by +1.9% and −3.2% in the plane and +0.5% along its normal", "values": {"work_of_separation_J_per_m2": 4.61, "shortest_distance_across_A": 2.61, "contact_potential_eV": 0.11}, "standard_errors": {}, "definitions": {"work_of_separation_J_per_m2": "The energy to part the interface into two relaxed slabs, with the film still strained.", "shortest_distance_across_A": "The shortest distance between an atom of the substrate and one of the film.", "contact_potential_eV": "The film's work function less the substrate's, on the bare faces that join."}, "search": ["the learned potential PET-MAD, with D3's dispersion, relaxed 32 placings, and has a work of separation of 4.95 J/m² for this one", "NbAs₂ ends, before relaxing and in one cell of its face, in As₂, Nb at 0.8 Å, Nb at 1.9 Å, As₂ at 2.6 Å"], "other_endings": [], "bonding": "shortest distance across 2.61 Å (As–Ta, the film's atom first); contacts within 1.17 times their covalent radii and 0.7 Å of both atoms' shortest: As–Ta 30.4 per nm² at 2.61–3.07 Å, Nb–Ta 8.7 per nm² at 3.20 Å", "structure": {"cell_A": [[1.902, 2.69, 0.0], [-6.656, 2.69, 0.0], [0.0, 0.0, 38.4]], "symbols": "Ta Ta Ta Ta Ta Ta Ta Ta Ta Ta Ta Ta Ta Ta Ta As As Nb Nb As As As As Nb Nb As As As As Nb Nb As As", "substrate_atoms": 15, "positions_from_the_learned_potential_A": [[-3.8, 2.69, 7.62], [-2.85, 4.03, 9.83], [-3.8, 2.69, 12.19], [-2.85, 4.03, 14.46], [-3.81, 2.7, 16.69], [-4.75, 5.38, 7.62], [-5.71, 4.03, 9.83], [1.9, 2.69, 12.19], [0.95, 1.35, 14.53], [-4.69, 5.34, 16.83], [-0.95, 2.69, 7.62], [-1.9, 1.34, 9.83], [-0.95, 2.69, 12.19], [-1.88, 1.34, 14.56], [-0.95, 2.69, 16.94], [-1.39, 1.0, 30.78], [-4.54, 3.23, 30.5], [-1.99, 3.44, 29.89], [0.35, 1.79, 28.84], [-3.71, 4.66, 28.27], [-2.24, 1.6, 27.98], [0.12, 1.95, 26.13], [-3.15, 4.26, 25.9], [-2.47, 1.76, 25.29], [-0.11, 0.09, 24.19], [-4.18, 2.96, 23.59], [-0.79, 2.59, 23.38], [-0.36, 0.26, 21.49], [-3.64, 2.58, 21.26], [-1.05, 2.77, 20.68], [-5.31, 3.77, 19.51], [-2.75, 3.97, 18.71], [-1.28, 0.91, 18.87]], "relaxed_positions_A": [[-3.8, 2.69, 7.62], [-2.85, 4.03, 9.83], [-3.8, 2.69, 12.19], [-2.87, 4.05, 14.44], [-3.86, 2.72, 16.69], [-4.75, 5.38, 7.62], [-5.71, 4.03, 9.83], [1.9, 2.69, 12.19], [0.94, 1.35, 14.48], [-4.73, 5.36, 16.82], [-0.95, 2.69, 7.62], [-1.9, 1.34, 9.83], [-0.95, 2.69, 12.19], [-1.91, 1.35, 14.52], [-0.97, 2.7, 16.93], [-1.35, 0.97, 30.84], [-4.5, 3.2, 30.57], [-1.95, 3.41, 29.95], [0.4, 1.75, 28.91], [-3.67, 4.63, 28.34], [-2.19, 1.57, 28.05], [0.16, 1.92, 26.19], [-3.11, 4.23, 25.96], [-2.43, 1.73, 25.35], [-0.07, 0.05, 24.26], [-4.14, 2.93, 23.65], [-0.74, 2.55, 23.44], [-0.31, 0.22, 21.54], [-3.6, 2.54, 21.28], [-0.99, 2.72, 20.76], [-5.3, 3.75, 19.52], [-2.76, 3.97, 18.73], [-1.27, 0.9, 18.89]], "largest_force_eV_per_A": 0.028}, "notes_on_the_results": {"warnings": ["NbAs₂ has few states at its Fermi level, which its faces, strain or doping can therefore move, and it's calculated without spin–orbit coupling."]}, "run_times": ["structure search with the learned potential PET-MAD and D3 (33 atoms): 64 s on 16 vCPUs (AMD EPYC).", "r²SCAN+rVV10 relaxation of a slab in our DFT code, 3 runs (15 to 33 atoms): 49 to 91 s each on 16 vCPUs (Intel Xeon).", "r²SCAN+rVV10 single point of a slab in our DFT code, 3 runs (15 to 33 atoms): 42 to 151 s each on 16 vCPUs (Intel Xeon)."]}